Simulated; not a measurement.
{"molecule": "Hf(OMe)3", "what": "The cross section and rate for the ionisation of trimethoxohafnium by electrons, with its polarisability, in the gas", "formula": "C3H9HfO3", "ligands": {"OMe": "methoxo"}, "about": "Each species is calculated as one molecule in vacuum, in its lowest form found. Molecules are chosen to fill series, and some have never been made.", "series": ["The ions of M(OMe)3, in the gas", "The ions of Hf(OMe)2X, in the gas", "The ions of HfX3, in the gas", "The ions of HfCp₃₋ₙ(OMe)ₙ, in the gas", "The ions of HfCl₃₋ₙ(OMe)ₙ, in the gas", "The ions of Hf(NMe2)₃₋ₙ(OMe)ₙ, in the gas", "The ions of Hf(OMe)ₙ, in the gas"], "method": {"structure": "The lowest form found of the neutral, a doublet, from starts that the learned potential OrbMol-v2 proposed. It was relaxed in ωB97X-D3(BJ), in PySCF.", "cross_section": "The binary-encounter-Bethe (BEB) model of Kim and Rudd (Phys. Rev. A 50, 3954), a formula with no fitted constant, on the binding and kinetic energies of Hartree–Fock orbitals from PySCF 2.15.1. Those are in def2-TZVP. The level with the largest share (100%) of the orbital that ωB97X-D3(BJ)'s ion lacks is moved to ωB97M-V's vertical ionisation energy, as is any that lies above that, and the others keep Hartree–Fock's energies, which are often too deep. The rates depend strongly on those levels, so they're rougher than the peak. It's the total over all the ions that a collision gives, but leaves out excitation followed by autoionisation. Orbitals of like energies are listed together. Atoms beyond Ne have that basis uncontracted, and SBKJC core potentials, after Huo and Kim (Chem. Phys. Lett. 319, 576). Ionisation from those cores is left out.", "on_G₀W₀'s_levels": "The same sum, on ωB97X-D3(BJ)'s orbitals in that basis, with their binding energies from PySCF's G₀W₀ (density-fitted, by analytic continuation), and with no level moved. Each estimates a band of the photoelectron spectrum, without spin–orbit coupling, though beyond about 20 eV a real band often breaks up into satellites. Levels that DFT puts deeper than 40 eV only keep DFT's energies, and are marked so. A level's make-up is Löwdin's, in the free atoms' orbitals. Each spin has levels of its own, which only roughly stand for the ion's multiplets.", "dipole_and_polarisability": "ωB97M-V without its VV10 term, in PySCF, with all electrons in x2c-TZVPPall and diffuse functions. The polarisability is the electronic part alone, from the dipole in small static fields."}, "checks_against_measurements": ["On 1 measured peak cross section of a transition metal's compound, BEB on Hartree–Fock's levels is off by 0.30 Å² (2.0%), but that is too few to judge. BEB on G₀W₀'s levels is off by 9.7%.", "The rates, and the cross sections away from the peak, aren't checked.", "On 23 measured first photoelectron bands of transition metals' compounds (mostly closed shells), G₀W₀ is off by a mean of 0.25 eV (2.6%) and at most 0.7 eV, which passes the limit of 5% that was set beforehand. Their deeper levels aren't checked.", "On 16 measured polarisabilities (of hydrides, halides, three metallocenes and OsO4), ωB97M-V is off by a mean of 0.31 Å³ (3.6%), which passes the limit of 6% that was set beforehand, as do its trends. It had no case like this one, so this counts as unchecked."], "vertical_ionisation_energy_eV": {"ωB97M-V": 6.22, "PBE0-D3(BJ)": 6.28, "r²SCAN-D4": 6.34, "B2GP-PLYP-D3(BJ)": 6.17, "CCSD(T)": 6.2}, "Hartree–Fock_orbitals_[binding_eV,kinetic_eV,electrons]": [[6.9, 22.3, 1, "moved to the ionisation energy"], [11.6, 52.2, 4], [12.0, 48.7, 8], [16.2, 46.4, 4], [16.5, 34.0, 8], [16.8, 41.8, 4], [17.2, 49.9, 2], [24.4, 43.7, 6], [35.1, 70.9, 5], [35.7, 71.0, 1], [43.3, 44.4, 1], [44.8, 43.2, 5], [80.8, 33.1, 2], [306.7, 436.1, 6], [558.6, 794.4, 6]], "BEB_cross_section_Å²": {"8 eV": 0.466, "10 eV": 0.93, "12 eV": 1.34, "15 eV": 2.93, "20 eV": 6.15, "30 eV": 11.3, "50 eV": 15.9, "70 eV": 17.2, "100 eV": 17.1, "200 eV": 14.0, "500 eV": 8.46, "1000 eV": 5.18}, "its_peak": {"eV": 81, "Å²": 17.3}, "BEB_rate_coefficient_for_Maxwellian_electrons_m³_per_s": {"kT = 2 eV": {"value": 1.2e-15, "with_the_methods'_highest_and_lowest_ionisation_energies": [1.1e-15, 1.2e-15]}, "kT = 3 eV": {"value": 5.5e-15, "with_the_methods'_highest_and_lowest_ionisation_energies": [5.3e-15, 5.6e-15]}, "kT = 5 eV": {"value": 2.6e-14, "with_the_methods'_highest_and_lowest_ionisation_energies": [2.6e-14, 2.6e-14]}, "kT = 10 eV": {"value": 1.2e-13, "with_the_methods'_highest_and_lowest_ionisation_energies": [1.2e-13, 1.2e-13]}}, "on_G₀W₀'s_levels": {"G₀W₀_levels_[binding_eV,kinetic_eV,electrons,make-up]": [[6.2, 22.4, 1, "56% Hf 5d, 42% Hf 6s"], [10.3, 55.5, 4, "75% O 2p"], [10.8, 51.1, 8, "62% O 2p"], [15.0, 44.7, 4, "38% O 2p, 36% C 2p"], [15.3, 32.7, 8, "48% C 2p, 24% H 1s"], [15.4, 43.6, 4, "41% O 2p, 32% C 2p"], [15.8, 50.9, 2, "54% O 2p, 23% C 2p"], [21.8, 45.7, 6, "35% C 2s, 31% H 1s"], [30.0, 71.2, 6, "63% O 2s"], [39.4, 44.0, 1, "100% Hf 5p"], [40.6, 43.0, 5, "94% Hf 5p", "DFT's"], [72.5, 33.5, 2, "98% Hf 5s", "DFT's"], [280.6, 435.6, 6, "99% C 1s", "DFT's"], [522.4, 793.8, 6, "100% O 1s", "DFT's"]], "BEB_cross_section_Å²": {"8 eV": 0.472, "10 eV": 0.936, "12 eV": 1.97, "15 eV": 3.86, "20 eV": 8.02, "30 eV": 13.8, "50 eV": 18.7, "70 eV": 20.0, "100 eV": 19.6, "200 eV": 15.9, "500 eV": 9.51, "1000 eV": 5.81}, "its_peak": {"eV": 77, "Å²": 20.0}, "BEB_rate_coefficient_for_Maxwellian_electrons_m³_per_s": {"kT = 2 eV": 1.4e-15, "kT = 3 eV": 6.9e-15, "kT = 5 eV": 3.3e-14, "kT = 10 eV": 1.5e-13}, "agreement": "Its first level, at 6.20 eV, is within 1% of ωB97M-V's vertical ionisation energy. Its peak is 16% above that on Hartree–Fock's levels, and its rate at kT = 3 eV is 25% above theirs."}, "in_ωB97M-V": {"dipole_moment_D": 0.01, "mean_polarisability_Å³": 16.1}, "atoms_in_ωB97X-D3(BJ)_Å": "Hf 0.000 0.000 0.000; C -3.076 -1.062 0.683; O -1.785 -0.618 0.394; H -3.766 -0.824 -0.146; H -3.461 -0.583 1.601; H -3.086 -2.156 0.835; C 1.452 -0.856 -2.866; O 0.846 -0.493 -1.662; H 0.701 -1.220 -3.590; H 2.191 -1.660 -2.703; H 1.975 0.006 -3.316; C 1.626 1.911 2.182; O 0.942 1.106 1.269; H 0.936 2.616 2.677; H 2.414 2.497 1.675; H 2.105 1.292 2.962", "run_times": ["ωB97X-D3(BJ) relaxations of a neutral species, with its vibrations, and its single points in four functionals and with spin–orbit coupling, and its ions at that structure, its Hartree–Fock orbitals and its dipole in small fields, in PySCF (16 atoms): 1,121 s on 8 vCPUs (AMD EPYC).", "ωB97X-D3(BJ) single points of a neutral and its cation, with the neutral's Hartree–Fock orbitals and G0W0 levels, in PySCF (16 atoms): 116 s on 8 vCPUs (Intel Xeon)."]}